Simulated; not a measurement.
{"formula": "Hg(CF3SO3)2·2H2O", "space_group": "P-1", "property": "electric field gradients and quadrupole couplings", "method": {"name": "r²SCAN+rVV10", "program": "dft", "known_error": "These runs use's own PAW data, which differ from the ground state's."}, "notes": ["The gradients are for atoms at rest. Vzz is the tensor's principal value of largest size. A coupling is the size of eQVzz/h, for the isotope's tabulated quadrupole moment Q (Stone, IAEA, INDC(NDS)-0833, 2021). A site's number counts its element's sites in the structure's order.", "Spin–orbit coupling is left out, which can move the gradients at and beside Hg. In our tests it moved some heavy elements' by next to nothing, and Bi's in Bi₂Se₃ by over half.", "We haven't compared a gradient at Hg with measurement, so the known error doesn't cover it.", "Our tests had no ²H. Where water or a CH₃, NH₃ or NH₄ group turns, a measured coupling is an average, and can be far smaller.", "The remaining notes are on the crystal's structure and ground state.", "In a crystal of molecules, the gap in r²SCAN+rVV10 was typically 35 to 45% narrower than by G₀W₀ in our tests."], "caution": "The crystal's structure or ground state is in some doubt; see the notes after the results.", "values": {"sites": {"Hg": {"Vzz_1e21_V_per_m2": -39.6, "asymmetry": 0.15, "Vzz_axis": "towards a neighbouring O", "isotope": "201Hg", "quadrupole_coupling_size_MHz": 371, "highest_NQR_line_MHz": 186}, "H1": {"Vzz_1e21_V_per_m2": 3.13, "asymmetry": 0.11, "isotope": "2H", "quadrupole_coupling_size_MHz": 0.217, "highest_NQR_line_MHz": 0.168}, "H2": {"Vzz_1e21_V_per_m2": 2.89, "asymmetry": 0.13, "isotope": "2H", "quadrupole_coupling_size_MHz": 0.2, "highest_NQR_line_MHz": 0.156}, "H3": {"Vzz_1e21_V_per_m2": 2.98, "asymmetry": 0.13, "isotope": "2H", "quadrupole_coupling_size_MHz": 0.206, "highest_NQR_line_MHz": 0.161}, "H4": {"Vzz_1e21_V_per_m2": 3.13, "asymmetry": 0.12, "isotope": "2H", "quadrupole_coupling_size_MHz": 0.216, "highest_NQR_line_MHz": 0.169}, "C1": {"Vzz_1e21_V_per_m2": -3.11, "asymmetry": 0.03}, "C2": {"Vzz_1e21_V_per_m2": -3.25, "asymmetry": 0.04}, "S1": {"Vzz_1e21_V_per_m2": -0.91, "asymmetry": 0.58, "isotope": "33S", "quadrupole_coupling_size_MHz": 1.52, "highest_NQR_line_MHz": 0.801}, "S2": {"Vzz_1e21_V_per_m2": -1.38, "asymmetry": 0.51, "isotope": "33S", "quadrupole_coupling_size_MHz": 2.31, "highest_NQR_line_MHz": 1.2}, "O1": {"Vzz_1e21_V_per_m2": 11.9, "asymmetry": 0.2, "isotope": "17O", "quadrupole_coupling_size_MHz": 7.34, "highest_NQR_line_MHz": 2.19}, "O2": {"Vzz_1e21_V_per_m2": 11.7, "asymmetry": 0.14, "isotope": "17O", "quadrupole_coupling_size_MHz": 7.22, "highest_NQR_line_MHz": 2.16}, "O3": {"Vzz_1e21_V_per_m2": -11.9, "asymmetry": 0.47, "isotope": "17O", "quadrupole_coupling_size_MHz": 7.36, "highest_NQR_line_MHz": 2.12}, "O4": {"Vzz_1e21_V_per_m2": 12.1, "asymmetry": 0.14, "isotope": "17O", "quadrupole_coupling_size_MHz": 7.49, "highest_NQR_line_MHz": 2.24}, "O5": {"Vzz_1e21_V_per_m2": 11.9, "asymmetry": 0.27, "isotope": "17O", "quadrupole_coupling_size_MHz": 7.37, "highest_NQR_line_MHz": 2.18}, "O6": {"Vzz_1e21_V_per_m2": 12.0, "asymmetry": 0.22, "isotope": "17O", "quadrupole_coupling_size_MHz": 7.42, "highest_NQR_line_MHz": 2.21}, "O7": {"Vzz_1e21_V_per_m2": -12.6, "asymmetry": 0.41, "isotope": "17O", "quadrupole_coupling_size_MHz": 7.79, "highest_NQR_line_MHz": 2.26}, "O8": {"Vzz_1e21_V_per_m2": 12.1, "asymmetry": 0.07, "isotope": "17O", "quadrupole_coupling_size_MHz": 7.47, "highest_NQR_line_MHz": 2.24}, "F1": {"Vzz_1e21_V_per_m2": 27.1, "asymmetry": 0.04}, "F2": {"Vzz_1e21_V_per_m2": 27.3, "asymmetry": 0.02}, "F3": {"Vzz_1e21_V_per_m2": 27.3, "asymmetry": 0.03}, "F4": {"Vzz_1e21_V_per_m2": 27.1, "asymmetry": 0.04}, "F5": {"Vzz_1e21_V_per_m2": 27.3, "asymmetry": 0.02}, "F6": {"Vzz_1e21_V_per_m2": 27.4, "asymmetry": 0.01}}}, "structure": {"cell": {"a": 7.854, "b": 7.928, "c": 8.995, "alpha": 99.53, "beta": 99.91, "gamma": 96.47}, "sites": [["Hg", "2i", 0.2121, 0.2291, 0.0094], ["H", "2i", 0.0724, 0.4426, 0.8348], ["H", "2i", 0.0595, 0.731, 0.194], ["H", "2i", 0.324, 0.0255, 0.201], ["H", "2i", 0.4898, 0.1458, 0.179], ["C", "2i", 0.0699, 0.7765, 0.5828], ["C", "2i", 0.4831, 0.6206, 0.3365], ["S", "2i", 0.1087, 0.8023, 0.7941], ["S", "2i", 0.3994, 0.7042, 0.1629], ["O", "2i", 0.0117, 0.6459, 0.823], ["O", "2i", 0.0287, 0.955, 0.8423], ["O", "2i", 0.0657, 0.316, 0.8204], ["O", "2i", 0.268, 0.8105, 0.2085], ["O", "2i", 0.2958, 0.8217, 0.8438], ["O", "2i", 0.3276, 0.5504, 0.0485], ["O", "2i", 0.3683, 0.1449, 0.1934], ["O", "2i", 0.4497, 0.1899, 0.8633], ["F", "2i", 0.1342, 0.6381, 0.5229], ["F", "2i", 0.1006, 0.2424, 0.4722], ["F", "2i", 0.1492, 0.9155, 0.544], ["F", "2i", 0.359, 0.507, 0.3638], ["F", "2i", 0.381, 0.4596, 0.6871], ["F", "2i", 0.4681, 0.251, 0.5429]], "relaxed_in": "r²SCAN+rVV10", "starting_structure": "a measured one from the Crystallography Open Database"}, "ground_state": {"method": "r²SCAN+rVV10", "program": "dft", "energy_above_hull_meV_per_atom": 135, "magnetic_order": "none"}, "notes_on_the_results": {"notes": ["The remaining notes are on the crystal's structure and ground state.", "The crystal's relaxation moved far from the starting structure.", "Its volume ends 10% smaller and its cell's c ends 9% shorter than in the measured structure from which it began. The calculation leaves out thermal and zero-point expansion."]}, "run_times": {"this_property": ["r²SCAN+rVV10 single point with electric field gradients (46 atoms, 96 k-points): 1.8 min on 4 vCPUs (Intel Xeon)."]}}